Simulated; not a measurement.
{"formula": "Zr9TiIn2", "space_group": "P4/mmm", "property": "electric field gradients and quadrupole couplings", "method": {"name": "r²SCAN", "program": "dft", "known_error": "In our tests on 74 crystals, 83 quadrupole couplings of various elements lay typically 10% from the measured ones, and within 25% four times in five, though small ones can be far off."}, "notes": ["The gradients are for atoms at rest. Vzz is the tensor's principal value of largest size. A coupling is the size of eQVzz/h, for the isotope's tabulated quadrupole moment Q (Stone, IAEA, INDC(NDS)-0833, 2021). A site's number counts its element's sites in the structure's order.", "Spin–orbit coupling is left out, which can move the gradients at and beside In. In our tests it moved some heavy elements' by next to nothing, and Bi's in Bi₂Se₃ by over half."], "caution": "Some of these results are doubtful; see the notes after them.", "structure": {"cell": {"a": 4.46, "c": 13.414}, "sites": [["Zr", "1a", 0, 0, 0], ["Zr", "2e", 0, 0.5, 0.5], ["Zr", "2g", 0, 0, 0.3355], ["Zr", "4i", 0, 0.5, 0.1629], ["Ti", "1c", 0.5, 0.5, 0], ["In", "2h", 0.5, 0.5, 0.3323]], "relaxed_in": "r²SCAN", "starting_structure": "a calculated one from the Alexandria database"}, "values": {"sites": {"Zr1": {"Vzz_1e21_V_per_m2": 4.84, "asymmetry": 0.0, "isotope": "91Zr", "quadrupole_coupling_size_MHz": 20.6, "highest_NQR_line_MHz": 6.18}, "Zr2": {"Vzz_1e21_V_per_m2": -3.77, "asymmetry": 0.11, "isotope": "91Zr", "quadrupole_coupling_size_MHz": 16.1, "highest_NQR_line_MHz": 4.8}, "Zr3": {"Vzz_1e21_V_per_m2": -2.11, "asymmetry": 0.0, "isotope": "91Zr", "quadrupole_coupling_size_MHz": 8.97, "highest_NQR_line_MHz": 2.69}, "Zr4": {"Vzz_1e21_V_per_m2": -1.7, "asymmetry": 0.48, "isotope": "91Zr", "quadrupole_coupling_size_MHz": 7.23, "highest_NQR_line_MHz": 2.09}, "Ti": {"Vzz_1e21_V_per_m2": -2.17, "asymmetry": 0.0, "isotope": "49Ti", "quadrupole_coupling_size_MHz": 12.9, "highest_NQR_line_MHz": 2.77}, "In": {"Vzz_1e21_V_per_m2": 2.58, "asymmetry": 0.0, "Vzz_axis": "along c", "isotope": "115In", "quadrupole_coupling_size_MHz": 48.1, "highest_NQR_line_MHz": 8.01}}}, "ground_state": {"method": "r²SCAN", "program": "dft", "energy_above_hull_meV_per_atom": 31, "magnetic_order": "none"}, "notes_on_the_results": {"notes": ["By Löwdin's projections, In's p orbital along the axis of Vzz holds 0.89 electrons, and the two across it 0.92 each on average. These counts move charge from anions to cations, so they compare only between sites with like neighbours, and to about 0.03 electron. In our tests an imbalance of under 0.2 electron followed the gradient poorly.", "At Zr1, Zr2, Zr3, Zr4 and Ti, a coarser mesh of k-points may change the gradient by up to a quarter, or by 0.04 × 10²¹ V/m² where it is small."]}, "run_times": {"this_property": ["r²SCAN single point with electric field gradients (12 atoms, 726 k-points): 11 s on 16 vCPUs (AMD EPYC).", "r²SCAN single point with electric field gradients (12 atoms, 324 k-points): 22 s on 4 vCPUs (AMD EPYC).", "r²SCAN single point (12 atoms, 324 k-points): 25 s on 4 vCPUs (AMD EPYC).", "Together these used 6.1 vCPU-minutes."]}}